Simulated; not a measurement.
{"formula": "Sc8P3NS3", "space_group": "R-3m", "property": "Bader charges", "method": {"name": "r²SCAN, with Bader's analysis of the density", "program": "our DFT code", "known_error": "In our tests on over 100 crystals, our DFT code's and VASP's mean charges of an element differed by 0.01 e in the median, and by about 0.3 e at most, in perchlorates, where our DFT code's match a calculation with all the electrons."}, "notes": ["Sites are numbered by element in the order of the structure's list, and are given only where an element's atoms differ by 0.05 e or more.", "A Bader charge is not an oxidation state: in a salt it's usually smaller, and in an alloy it also counts how the atoms share the space.", "Our own script averages the atoms' charges, and gives any maximum of the density on a bond between two like atoms of a non-metal or metalloid to those atoms.", "Electrons between the atoms, as in an electride, count as an atom's unless the density has a maximum there."], "values": {"mean_charges_e": {"Sc": 1.61, "P": -2.0, "N": -2.01, "S": -1.62}, "charges_of_unlike_sites_e": {"Sc1": 1.68, "Sc2": 1.58}, "mean_basin_volumes_Å3": {"Sc": 12.0, "P": 28.4, "N": 16.4, "S": 26.4}}, "structure": {"cell": {"a": 7.306, "c": 17.952}, "sites": [["Sc", "6c", 0, 0, 0.2468], ["Sc", "18h", 0.1504, 0.8496, 0.5735], ["P", "9d", 0.5, 0, 0.5], ["N", "3b", 0, 0, 0.5], ["S", "9e", 0.5, 0, 0]], "relaxed_in": "r²SCAN", "starting_structure": "a calculated one from the Alexandria database"}, "ground_state": {"method": "r²SCAN", "program": "our DFT code", "energy_above_hull_meV_per_atom": 80, "magnetic_order": "none"}, "run_times": {"this_property": ["Our DFT code, r²SCAN single point with Bader charges (15 atoms, 7×7×7 k-mesh): 13 s on 16 vCPUs (Intel Xeon)."]}}